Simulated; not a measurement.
{"formula": "NiCuZnGa", "space_group": "P4mm", "property": "electric field gradients and quadrupole couplings", "method": {"name": "r²SCAN", "program": "our DFT code", "known_error": "In our tests on 74 crystals, 83 quadrupole couplings of various elements lay typically 10% from the measured ones, and within 25% four times in five, though small ones can be far off."}, "notes": ["The gradients are for atoms at rest. Vzz is the tensor's principal value of largest size. A coupling is the size of eQVzz/h, for the isotope's tabulated quadrupole moment Q (Stone, IAEA, INDC(NDS)-0833, 2021).", "The gradient at Ni is less sure than the known error says. In our repeats of gradients over 0.3 × 10²¹ V/m² that passed our other checks, our DFT code's and VASP's sizes differed by over a quarter at 17 of 48 sites of Ni and 12 of 44 of Ir, against 4% of all others."], "caution": "Some of these results are doubtful; see the notes after them.", "values": {"sites": {"Ni": {"Vzz_1e21_V_per_m2": 0.45, "asymmetry": 0.0, "isotope": "61Ni", "quadrupole_coupling_size_MHz": 1.76, "highest_NQR_line_MHz": 0.882}, "Cu": {"Vzz_1e21_V_per_m2": -1.11, "asymmetry": 0.0, "Vzz_axis": "along c", "isotope": "63Cu", "quadrupole_coupling_size_MHz": 5.89, "highest_NQR_line_MHz": 2.95}, "Zn": {"Vzz_1e21_V_per_m2": 0.81, "asymmetry": 0.0, "isotope": "67Zn", "quadrupole_coupling_size_MHz": 2.4, "highest_NQR_line_MHz": 0.721}, "Ga": {"Vzz_1e21_V_per_m2": -0.64, "asymmetry": 0.0, "isotope": "69Ga", "quadrupole_coupling_size_MHz": 2.66, "highest_NQR_line_MHz": 1.33}}}, "structure": {"cell": {"a": 2.906, "c": 5.802}, "sites": [["Ni", "1a", 0, 0, 0], ["Cu", "1a", 0, 0, 0.4932], ["Zn", "1b", 0.5, 0.5, 0.7506], ["Ga", "1b", 0.5, 0.5, 0.2296]], "relaxed_in": "r²SCAN", "starting_structure": "a calculated one from the Alexandria database"}, "ground_state": {"method": "r²SCAN", "program": "our DFT code", "energy_above_hull_meV_per_atom": 69, "magnetic_order": "none"}, "notes_on_the_results": {"notes": ["By Löwdin's projections, Cu's d orbitals hold 9.76 electrons, and dxy + dx²−y² − (dxz + dyz)/2 − dz² is −0.01, with z along the axis of Vzz. These counts move charge from anions to cations, so they compare only between sites with like neighbours, and to about 0.03 electron. A positive imbalance makes Vzz more positive, but uneven p orbitals, which aren't counted, often outweigh it.", "At Ni, Zn and Ga, a coarser mesh of k-points may change the gradient by up to a quarter, or by 0.04 × 10²¹ V/m² where it is small."]}, "run_times": {"this_property": ["Our DFT code, r²SCAN single point with electric field gradients (4 atoms, 20,384 k-points): 77 s on 16 vCPUs (Intel Xeon).", "Our DFT code, r²SCAN single point with electric field gradients (4 atoms, 7,938 k-points): 98 s on 4 vCPUs (Intel Xeon).", "Our DFT code, r²SCAN single point (4 atoms, 4,096 k-points): 69 s on 4 vCPUs (Intel Xeon).", "Together these used 32 vCPU-minutes."]}}